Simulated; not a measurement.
{"formula": "PbCrO(BO3)", "space_group": "Pnma", "property": "Bader charges", "method": {"name": "r²SCAN+U (U = 1 eV on Cr), with Bader's analysis of the density", "program": "our DFT code", "known_error": "In our tests on over 100 crystals, our DFT code's and VASP's mean charges of an element differed by 0.01 e in the median, and by about 0.3 e at most, in perchlorates, where our DFT code's match a calculation with all the electrons."}, "notes": ["Sites are numbered by element in the order of the structure's list, and are given only where an element's atoms differ by 0.05 e or more.", "A Bader charge is not an oxidation state: in a salt it's usually smaller, and in an alloy it also counts how the atoms share the space.", "Our own script averages the atoms' charges, and gives any maximum of the density on a bond between two like atoms of a non-metal or metalloid to those atoms.", "The values leave out spin–orbit coupling.", "The remaining notes are on the crystal's structure and ground state.", "In our tests on oxides, the gap in r²SCAN with a U missed measured ones by 0.5 eV on average, and was about as often too wide as too narrow.", "With spin–orbit coupling a gap in r²SCAN+U is usually too narrow, so it needn't be nearer the real one than the gap without.", "r²SCAN+U can choose the wrong magnetic order, or give one to a crystal that really has none."], "structure": {"cell": {"a": 7.079, "b": 5.974, "c": 8.087}, "sites": [["Pb", "4c", 0.0698, 0.25, 0.3654], ["Cr", "4a", 0, 0, 0], ["B", "4c", 0.276, 0.25, 0.7652], ["O", "4c", 0.1688, 0.25, 0.9084], ["O", "4c", 0.3973, 0.25, 0.3772], ["O", "8d", 0.1695, 0.5501, 0.195]], "relaxed_in": "r²SCAN+U (U = 1 eV on Cr)", "starting_structure": "a measured one from the Crystallography Open Database"}, "values": {"mean_charges_e": {"Pb": 1.37, "Cr": 1.9, "B": 2.4, "O": -1.42}, "charges_of_unlike_sites_e": {"O1": -1.49, "O2": -1.23, "O3": -1.48}, "mean_basin_volumes_Å3": {"Pb": 23.6, "Cr": 7.8, "B": 1.7, "O": 13.1}}, "ground_state": {"method": "r²SCAN+U", "program": "our DFT code", "energy_above_hull_meV_per_atom": 0, "magnetic_order": "antiferromagnetic"}, "run_times": {"this_property": ["Our DFT code, r²SCAN+U single point with Bader charges (28 atoms, 128 k-points, spin-polarised): 50 s on 16 vCPUs (AMD EPYC)."]}}